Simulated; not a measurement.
{"formula": "MoRu7", "space_group": "P-6m2", "property": "Bader charges", "method": {"name": "r²SCAN, with Bader's analysis of the density", "program": "our DFT code", "known_error": "In our tests on over 100 crystals, our DFT code's and VASP's mean charges of an element differed by 0.01 e in the median, and by about 0.3 e at most, in perchlorates, where our DFT code's match a calculation with all the electrons."}, "notes": ["Sites are numbered by element in the order of the structure's list, and are given only where an element's atoms differ by 0.05 e or more.", "A Bader charge is not an oxidation state: in a salt it's usually smaller, and in an alloy it also counts how the atoms share the space.", "Our own script averages the atoms' charges, and gives any maximum of the density on a bond between two like atoms of a non-metal or metalloid to those atoms.", "Electrons between the atoms, as in an electride, count as an atom's unless the density has a maximum there."], "values": {"mean_charges_e": {"Mo": 0.84, "Ru": -0.12}, "charges_of_unlike_sites_e": {"Ru1": 0.01, "Ru2": -0.13, "Ru3": -0.15}, "mean_basin_volumes_Å3": {"Mo": 12.5, "Ru": 13.9}}, "structure": {"cell": {"a": 5.436, "c": 4.293}, "sites": [["Mo", "1a", 0, 0, 0], ["Ru", "1d", "1/3", "2/3", 0.5], ["Ru", "3j", 0.497, 0.503, 0], ["Ru", "3k", 0.8311, 0.1689, 0.5]], "relaxed_in": "r²SCAN", "starting_structure": "an ordered model of a disordered alloy, made by putting other elements into a structure from the Materials Project or the Crystallography Open Database and relaxing it with the learned potential PET-OMat"}, "ground_state": {"method": "r²SCAN", "program": "our DFT code", "energy_above_hull_meV_per_atom": 0, "magnetic_order": "none"}, "run_times": {"this_property": ["Our DFT code, r²SCAN single point with Bader charges (8 atoms, 972 k-points): 30 s on 4 vCPUs (AMD EPYC)."]}}